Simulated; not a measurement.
{"formula": "ZrPdGa2", "space_group": "Cmcm", "property": "Bader charges", "method": {"name": "r²SCAN, with Bader's analysis of the density", "program": "our DFT code", "known_error": "In our tests on over 100 crystals, our DFT code's and VASP's mean charges of an element differed by 0.01 e in the median, and by about 0.3 e at most, in perchlorates, where our DFT code's match a calculation with all the electrons."}, "notes": ["A Bader charge is not an oxidation state: in a salt it's usually smaller, and in an alloy it also counts how the atoms share the space.", "Our own script averages the atoms' charges, and gives any maximum of the density on a bond between two like atoms of a non-metal or metalloid to those atoms.", "Electrons between the atoms, as in an electride, count as an atom's unless the density has a maximum there."], "caution": "The crystal's structure or ground state is in some doubt; see the notes after the results.", "structure": {"cell": {"a": 4.241, "b": 9.95, "c": 6.334}, "sites": [["Zr", "4c", 0, 0.08, 0.25], ["Pd", "4c", 0, 0.794, 0.25], ["Ga", "8f", 0, 0.3763, 0.0488]], "relaxed_in": "r²SCAN", "starting_structure": "a calculated one from the Alexandria database"}, "values": {"mean_charges_e": {"Zr": 1.54, "Pd": -1.14, "Ga": -0.2}, "mean_basin_volumes_Å3": {"Zr": 15.1, "Pd": 19.8, "Ga": 16.0}}, "ground_state": {"method": "r²SCAN", "program": "our DFT code", "energy_above_hull_meV_per_atom": 11, "magnetic_order": "none"}, "notes_on_the_results": {"notes": ["The remaining notes are on the crystal's structure and ground state.", "The crystal lies 11 meV per atom above another structure of this formula, one from Alexandria in space group Pnma."]}, "run_times": {"this_property": ["Our DFT code, r²SCAN single point with Bader charges (8 atoms, 648 k-points): 33 s on 4 vCPUs (AMD EPYC)."]}}